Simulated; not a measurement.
{"formula": "ScMgCd2", "space_group": "Fm-3m", "property": "plasma frequency and Fermi velocity", "method": {"name": "r²SCAN", "program": "The DFT code and BoltzTraP2 26.3.1", "known_error": "In our tests on 28 metals, its plasma frequencies missed the measured ones by 13% in the median and were mostly too high, most of all in the magnets Fe and FeSn, at 1.7 and 2.6 times the measured."}, "notes": ["BoltzTraP2 interpolated the bands from 104 irreducible k-points. The sums over the Fermi surface are at 300 K, without spin–orbit coupling. The plasma frequency is Drude's, unscreened. All electrons are taken to have one mean free path λ, which isn't calculated. Correlations that make electrons heavier are left out."], "values": {"plasma_frequency_eV": 5.3, "rms_fermi_velocity_1e5_m_per_s": 8.1, "resistivity_times_mean_free_path_1e-16_ohm_m2": 14.3}, "structure": {"cell": {"a": 6.941}, "sites": [["Sc", "4a", 0, 0, 0], ["Mg", "4b", 0.5, 0.5, 0.5], ["Cd", "8c", 0.25, 0.25, 0.25]], "relaxed_in": "r²SCAN", "starting_structure": "a calculated one from the Open Quantum Materials Database"}, "ground_state": {"method": "r²SCAN", "program": "dft", "energy_above_hull_meV_per_atom": 0, "magnetic_order": "none"}, "notes_on_the_results": {"notes": ["On their own k-mesh, these sums have 0.34 states per eV and atom at the Fermi level."]}, "run_times": {"this_property": ["r²SCAN single point with band energies, 3 runs (4 atoms, 8×8×8 k-mesh): from 8 s (bands at 104 k-points) to 14 s (bands at 320 k-points) on 4 vCPUs (Intel Xeon), summing to 34 s.", "BoltzTraP2, band interpolation and Boltzmann transport, 2 runs (4 atoms, 3 bands): 10 s (45 irreducible k-points) and 12 s (104 irreducible k-points) on 4 vCPUs (Intel Xeon).", "Together these used 3.7 vCPU-minutes."]}}